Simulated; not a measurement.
{"formula": "CaCuGa", "space_group": "Imm2", "property": "electric field gradients and quadrupole couplings", "method": {"name": "r²SCAN", "program": "dft", "known_error": "In our tests on 74 crystals, 83 quadrupole couplings of various elements lay typically 10% from the measured ones, and within 25% four times in five, though small ones can be far off."}, "notes": ["The gradients are for atoms at rest. Vzz is the tensor's principal value of largest size. A coupling is the size of eQVzz/h, for the isotope's tabulated quadrupole moment Q (Stone, IAEA, INDC(NDS)-0833, 2021). A site's number counts its element's sites in the structure's order."], "caution": "Some of these results are doubtful; see the notes after them.", "structure": {"cell": {"a": 4.43, "b": 21.629, "c": 7.283}, "sites": [["Ca", "2a", 0, 0, 0], ["Ca", "2b", 0, 0.5, 0.1069], ["Ca", "4d", 0, 0.1638, 0.1077], ["Ca", "4d", 0, 0.3308, 0.995], ["Cu", "4d", 0, 0.0634, 0.3902], ["Cu", "4d", 0, 0.2278, 0.7128], ["Cu", "4d", 0, 0.394, 0.387], ["Ga", "4d", 0, 0.1062, 0.7158], ["Ga", "4d", 0, 0.2724, 0.3868], ["Ga", "4d", 0, 0.4383, 0.7167]], "relaxed_in": "r²SCAN", "starting_structure": "a calculated one from the Open Quantum Materials Database"}, "values": {"sites": {"Ca1": {"Vzz_1e21_V_per_m2": 0.88, "asymmetry": 0.45, "isotope": "43Ca", "quadrupole_coupling_size_MHz": 0.872, "highest_NQR_line_MHz": 0.183}, "Ca2": {"Vzz_1e21_V_per_m2": 1.11, "asymmetry": 0.9, "isotope": "43Ca", "quadrupole_coupling_size_MHz": 1.1, "highest_NQR_line_MHz": 0.215}, "Ca3": {"Vzz_1e21_V_per_m2": 1.08, "asymmetry": 0.53, "isotope": "43Ca", "quadrupole_coupling_size_MHz": 1.07, "highest_NQR_line_MHz": 0.222}, "Ca4": {"Vzz_1e21_V_per_m2": 1.1, "asymmetry": 0.32, "isotope": "43Ca", "quadrupole_coupling_size_MHz": 1.09, "highest_NQR_line_MHz": 0.231}, "Cu1": {"Vzz_1e21_V_per_m2": 3.21, "asymmetry": 0.59, "Vzz_axis": "at 83° to its shortest bond (to Ga)", "isotope": "63Cu", "quadrupole_coupling_size_MHz": 17.1, "highest_NQR_line_MHz": 9.0}, "Cu2": {"Vzz_1e21_V_per_m2": 2.0, "asymmetry": 0.84, "Vzz_axis": "at 75° to its shortest bond (to Ga)", "isotope": "63Cu", "quadrupole_coupling_size_MHz": 10.6, "highest_NQR_line_MHz": 5.9}, "Cu3": {"Vzz_1e21_V_per_m2": 2.64, "asymmetry": 0.48, "Vzz_axis": "at 76° to its shortest bond (to Ga)", "isotope": "63Cu", "quadrupole_coupling_size_MHz": 14.1, "highest_NQR_line_MHz": 7.29}, "Ga1": {"Vzz_1e21_V_per_m2": 3.23, "asymmetry": 0.48, "isotope": "69Ga", "quadrupole_coupling_size_MHz": 13.3, "highest_NQR_line_MHz": 6.93}, "Ga2": {"Vzz_1e21_V_per_m2": 3.5, "asymmetry": 0.62, "isotope": "69Ga", "quadrupole_coupling_size_MHz": 14.5, "highest_NQR_line_MHz": 7.69}, "Ga3": {"Vzz_1e21_V_per_m2": -1.95, "asymmetry": 0.63, "isotope": "69Ga", "quadrupole_coupling_size_MHz": 8.05, "highest_NQR_line_MHz": 4.28}}}, "ground_state": {"method": "r²SCAN", "program": "dft", "energy_above_hull_meV_per_atom": 7, "magnetic_order": "none"}, "notes_on_the_results": {"notes": ["By Löwdin's projections, Cu1's d orbitals hold 9.73 electrons, and dxy + dx²−y² − (dxz + dyz)/2 − dz² is −0.03, with z along the axis of Vzz; Cu2's d orbitals hold 9.71 electrons, and dxy + dx²−y² − (dxz + dyz)/2 − dz² is −0.01, with z along the axis of Vzz; Cu3's d orbitals hold 9.71 electrons, and dxy + dx²−y² − (dxz + dyz)/2 − dz² is −0.01, with z along the axis of Vzz. These counts move charge from anions to cations, so they compare only between sites with like neighbours, and to about 0.03 electron. A positive imbalance makes Vzz more positive, but uneven p orbitals, which aren't counted, often outweigh it.", "At Ca1, Ca2, Ca3, Ca4, Ga1, Ga2 and Ga3, a coarser mesh of k-points may change the gradient by up to a quarter, or by 0.04 × 10²¹ V/m² where it is small.", "Where the asymmetry is near 1, Vzz's sign and axis say little.", "The remaining notes are on the crystal's structure and ground state.", "The crystal lies 7 meV per atom above another structure of this formula, one built by analogy with a form of EuCuGa, in space group Imm2 too but with its atoms arranged differently."]}, "run_times": {"this_property": ["r²SCAN single point with electric field gradients, 2 runs (18 atoms): 44 s (288 k-points) and 2.5 min (675 k-points) on 16 vCPUs (Intel Xeon).", "r²SCAN single point (18 atoms, 288 k-points): 88 s on 16 vCPUs (Intel Xeon).", "Together these used 75 vCPU-minutes."]}}